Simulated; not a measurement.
{"material": "amorphous GaNdO₃ on Si", "family": "amorphous insulators on silicon, germanium and other cubic channels", "design": {"channel": "Si", "host": "Nd", "guest": "Ga", "share": 0.5, "nitrogen": 0}, "what": "one cell of amorphous GaNdO₃", "formula": "Ga21Nd21O63", "method": "Quenched from the melt with the learned potential PET-MAD, which also gave the vibrations, and relaxed with its cell in r²SCAN (our DFT code). The gap with vibrations is from one snapshot, so its difference from the gap at rest is noisy. A gap is at Γ. It passes over one filled level for every 20 anions, and up to as many empty ones that are spread over fewer than ten atoms. The optical permittivity is from r²SCAN in VASP.", "check_against_measurements": {"summary": "This method failed its check, against internal photoemission from one group on 12 channels and photoemission from seven groups on silicon. Between channels, a change in the insulator's conduction edge over the channel's valence edge was 0.68 eV off (root mean square), where 0.5 was allowed and predicting no change gives 0.70. A change of insulator was 0.69 eV off for electrons, against 0.64, and 0.87 for holes, against 0.92. Without silica, both were about twice as far off as predicting no change. Against internal photoemission, the conduction edges of insulators other than silica lay 0.5 eV too low on silicon, on average, and 0.5 eV too high on germanium. Barriers for holes were 0.7 eV too high on average, and Al₂O₃'s and HfO₂'s on silicon 0.9 to 2.3 eV too high. Nine of the alloy channels weren't compared, SiGe among them. The channel's gap, which the barrier for electrons subtracts, is unchecked, as are the density, the permittivity and the bonds.", "properties": {}}, "known_limit": "Where our DFT code holds a lanthanide's 4f shell in the core, it uses pslibrary's PAW files with an added f projector. That projector was set by agreement with VASP, so a repeat in VASP isn't wholly independent.", "caveats": ["The learned potential treated Nd as La. DFT has Nd with its 4f shell in the core, so the edges leave out any 4f levels.", "By our own rule, a cell is partly crystallised if its cations' strongest Bragg peak is over half a perfect crystal's. Glassy ones have 0.15 to 0.4 of it, and some lie between.", "The hybrid's gaps of these glasses can miss those of real films by about 2 eV either way. Silica's is 9.9 eV against a measured 8.9 (Afanas'ev and Stesmans, 2000)."], "quench_ps": 13.8, "partly_crystallised": false, "density_g_cm3": 5.951, "optical_permittivity_zz": 3.725, "gap_ev": {"r2scan": 3.352, "hse06": 4.363, "dielectric_dependent_pbe0": 5.265, "dielectric_dependent_pbe0_with_vibrations": 5.327}, "cations": {"Ga": {"anions_around": 4.143, "median_bond_angstrom": 1.85}, "Nd": {"anions_around": 6.952, "median_bond_angstrom": 2.433}}, "largest_force_left_ev_angstrom": 0.059, "structure_from_learned_potential": {"lattice_angstrom": [[11.669, 0.0, 0.0], [0.0, 11.669, 0.0], [0.0, 0.0, 11.669]], "sites_fractional": [["Ga", 0.0597, 0.9528, 0.5028], ["O", 0.2386, 0.2235, 0.7235], ["O", 0.3647, 0.0074, 0.9615], ["Ga", 0.9612, 0.5688, 0.5632], ["Nd", 0.6037, 0.3499, 0.0032], ["O", 0.9088, 0.069, 0.026], ["O", 0.8798, 0.6683, 0.1605], ["Nd", 0.1665, 0.4405, 0.3595], ["O", 0.0586, 0.5313, 0.2025], ["O", 0.5879, 0.7473, 0.8812], ["O", 0.5131, 0.6298, 0.3724], ["O", 0.6022, 0.2417, 0.3893], ["O", 0.9945, 0.1606, 0.7668], ["O", 0.7375, 0.9232, 0.1132], ["Nd", 0.8397, 0.037, 0.6578], ["Ga", 0.7875, 0.5009, 0.776], ["Nd", 0.4427, 0.4489, 0.7662], ["O", 0.3485, 0.158, 0.4681], ["Ga", 0.1634, 0.6432, 0.1716], ["Nd", 0.657, 0.2728, 0.5856], ["O", 0.9387, 0.3915, 0.3245], ["Ga", 0.3511, 0.1791, 0.6237], ["Ga", 0.297, 0.0813, 0.0852], ["Nd", 0.4974, 0.9309, 0.5439], ["O", 0.2708, 0.6346, 0.0538], ["O", 0.6558, 0.4168, 0.7817], ["O", 0.3337, 0.8867, 0.3921], ["Nd", 0.7384, 0.0193, 0.3654], ["O", 0.0787, 0.6427, 0.6363], ["O", 0.2652, 0.4709, 0.6645], ["O", 0.1183, 0.7892, 0.1479], ["O", 0.8045, 0.1546, 0.2272], ["Ga", 0.6587, 0.8258, 0.7622], ["Ga", 0.9134, 0.553, 0.284], ["O", 0.5842, 0.954, 0.8175], ["Nd", 0.9808, 0.758, 0.7746], ["O", 0.0217, 0.4217, 0.5449], ["O", 0.1346, 0.0844, 0.5594], ["O", 0.3898, 0.0803, 0.2114], ["Nd", 0.1538, 0.0414, 0.7632], ["Ga", 0.6382, 0.6268, 0.9638], ["O", 0.0017, 0.305, 0.0214], ["Ga", 0.2527, 0.7551, 0.4083], ["Ga", 0.2924, 0.3456, 0.0192], ["Nd", 0.93, 0.8591, 0.0554], ["Nd", 0.9362, 0.4924, 0.0191], ["O", 0.0462, 0.907, 0.6589], ["Ga", 0.1078, 0.9127, 0.2545], ["O", 0.4074, 0.8376, 0.1418], ["O", 0.1052, 0.8207, 0.4057], ["Nd", 0.6789, 0.6218, 0.4975], ["Nd", 0.443, 0.5724, 0.1834], ["Ga", 0.7641, 0.0794, 0.0947], ["Ga", 0.2328, 0.6231, 0.6606], ["O", 0.8394, 0.6031, 0.6594], ["O", 0.7827, 0.5955, 0.9087], ["O", 0.5498, 0.3918, 0.1915], ["O", 0.0539, 0.6401, 0.9348], ["O", 0.6636, 0.0402, 0.5496], ["O", 0.9419, 0.6415, 0.4188], ["O", 0.3811, 0.0337, 0.6827], ["O", 0.9158, 0.4145, 0.8144], ["O", 0.78, 0.3793, 0.0749], ["O", 0.3571, 0.4341, 0.4043], ["O", 0.3095, 0.4139, 0.161], ["O", 0.6164, 0.7839, 0.6169], ["O", 0.4201, 0.3, 0.9314], ["O", 0.177, 0.254, 0.3237], ["Nd", 0.0374, 0.1837, 0.1597], ["O", 0.754, 0.7843, 0.352], ["O", 0.1631, 0.9989, 0.1259], ["Nd", 0.2493, 0.8375, 0.991], ["Nd", 0.5635, 0.8945, 0.0212], ["O", 0.5227, 0.5187, 0.5924], ["O", 0.9008, 0.9237, 0.4801], ["Nd", 0.7281, 0.3457, 0.2771], ["O", 0.623, 0.6943, 0.1122], ["O", 0.0972, 0.0364, 0.3517], ["O", 0.2542, 0.6376, 0.3019], ["O", 0.7492, 0.5522, 0.2981], ["O", 0.6462, 0.1367, 0.0071], ["O", 0.0797, 0.8895, 0.9024], ["O", 0.555, 0.953, 0.3461], ["Ga", 0.4216, 0.5553, 0.4785], ["Ga", 0.9136, 0.8017, 0.3762], ["O", 0.4747, 0.2641, 0.6765], ["O", 0.8534, 0.1958, 0.5051], ["Nd", 0.1044, 0.3565, 0.7366], ["O", 0.2647, 0.6804, 0.8059], ["Ga", 0.2011, 0.5865, 0.9181], ["O", 0.5162, 0.5287, 0.9733], ["Ga", 0.4217, 0.9322, 0.2676], ["Ga", 0.7331, 0.6944, 0.2223], ["Nd", 0.4244, 0.2678, 0.302], ["Ga", 0.9014, 0.3397, 0.4753], ["O", 0.7695, 0.4259, 0.5026], ["O", 0.8121, 0.8633, 0.7787], ["O", 0.9458, 0.8957, 0.2486], ["O", 0.2158, 0.4322, 0.9057], ["Ga", 0.1978, 0.1346, 0.4239], ["O", 0.7256, 0.1704, 0.7516], ["O", 0.3139, 0.6738, 0.5323], ["Nd", 0.8604, 0.2265, 0.894], ["Nd", 0.5058, 0.1218, 0.8311], ["O", 0.2183, 0.2102, 0.0504]]}, "structure_after_r2scan": {"lattice_angstrom": [[11.298, 0.017, 0.429], [0.017, 11.879, -0.081], [0.429, -0.081, 11.455]], "sites_fractional": [["Ga", 0.0663, 0.9382, 0.5151], ["O", 0.2118, 0.2222, 0.7383], ["O", 0.3755, 0.009, 0.9648], ["Ga", 0.9599, 0.5563, 0.5704], ["Nd", 0.6151, 0.3621, 0.999], ["O", 0.9106, 0.1047, 0.0334], ["O", 0.8777, 0.7238, 0.0751], ["Nd", 0.1698, 0.4351, 0.3377], ["O", 0.0494, 0.5554, 0.2016], ["O", 0.5727, 0.7456, 0.8835], ["O", 0.5319, 0.6048, 0.3701], ["O", 0.5876, 0.2566, 0.4006], ["O", 0.9482, 0.0857, 0.7877], ["O", 0.7353, 0.9499, 0.1151], ["Nd", 0.8044, 0.0123, 0.6785], ["Ga", 0.78, 0.4874, 0.7711], ["Nd", 0.4439, 0.4393, 0.773], ["O", 0.3197, 0.1828, 0.48], ["Ga", 0.1608, 0.6664, 0.1831], ["Nd", 0.6612, 0.2735, 0.584], ["O", 0.9468, 0.3771, 0.2981], ["Ga", 0.3389, 0.1855, 0.6358], ["Ga", 0.2918, 0.0836, 0.0909], ["Nd", 0.4938, 0.9306, 0.5457], ["O", 0.2695, 0.6456, 0.0556], ["O", 0.6477, 0.4018, 0.7774], ["O", 0.3533, 0.8666, 0.406], ["Nd", 0.7519, 0.0226, 0.3696], ["O", 0.0764, 0.6304, 0.6402], ["O", 0.2708, 0.4785, 0.6782], ["O", 0.1291, 0.8106, 0.1482], ["O", 0.7884, 0.1653, 0.2404], ["Ga", 0.658, 0.81, 0.7588], ["Ga", 0.9158, 0.5331, 0.3072], ["O", 0.6136, 0.9546, 0.8122], ["Nd", 0.9982, 0.7533, 0.7845], ["O", 0.0276, 0.4207, 0.5199], ["O", 0.0866, 0.089, 0.572], ["O", 0.3797, 0.0848, 0.2196], ["Nd", 0.1388, 0.0366, 0.7617], ["Ga", 0.6212, 0.6306, 0.9697], ["O", 0.0287, 0.3369, 0.9756], ["Ga", 0.2509, 0.7498, 0.4163], ["Ga", 0.3082, 0.3438, 0.0241], ["Nd", 0.9458, 0.9065, 0.0618], ["Nd", 0.9186, 0.5054, 0.0321], ["O", 0.1005, 0.8742, 0.6541], ["Ga", 0.1081, 0.9314, 0.2549], ["O", 0.4065, 0.8557, 0.1412], ["O", 0.0934, 0.7996, 0.4035], ["Nd", 0.6832, 0.6253, 0.4964], ["Nd", 0.4435, 0.5628, 0.1953], ["Ga", 0.7538, 0.1048, 0.1], ["Ga", 0.2354, 0.6263, 0.6675], ["O", 0.8227, 0.5933, 0.6605], ["O", 0.7574, 0.5526, 0.9229], ["O", 0.5489, 0.3887, 0.1911], ["O", 0.0566, 0.5822, 0.8938], ["O", 0.6526, 0.0481, 0.5522], ["O", 0.9213, 0.6322, 0.432], ["O", 0.3757, 0.0395, 0.6838], ["O", 0.9061, 0.3917, 0.7747], ["O", 0.799, 0.3439, 0.0703], ["O", 0.3526, 0.4352, 0.403], ["O", 0.3023, 0.4102, 0.1702], ["O", 0.6158, 0.784, 0.61], ["O", 0.4417, 0.2898, 0.9355], ["O", 0.1427, 0.2455, 0.327], ["Nd", 0.0273, 0.2226, 0.1364], ["O", 0.7663, 0.769, 0.3395], ["O", 0.1366, 0.0261, 0.1264], ["Nd", 0.2698, 0.8368, 0.9823], ["Nd", 0.5742, 0.8992, 0.0218], ["O", 0.5286, 0.5181, 0.597], ["O", 0.8988, 0.9139, 0.5023], ["Nd", 0.7219, 0.3496, 0.2774], ["O", 0.6166, 0.703, 0.1162], ["O", 0.1588, 0.0011, 0.3804], ["O", 0.2568, 0.6365, 0.3017], ["O", 0.7863, 0.5508, 0.2248], ["O", 0.6499, 0.1549, 0.9977], ["O", 0.0934, 0.8826, 0.9052], ["O", 0.5583, 0.9699, 0.3473], ["Ga", 0.4256, 0.5436, 0.4849], ["Ga", 0.9197, 0.8, 0.3862], ["O", 0.4692, 0.262, 0.6808], ["O", 0.8445, 0.1963, 0.4895], ["Nd", 0.111, 0.3833, 0.7803], ["O", 0.2648, 0.6935, 0.8117], ["Ga", 0.2137, 0.5856, 0.9229], ["O", 0.502, 0.527, 0.9849], ["Ga", 0.4218, 0.9411, 0.2757], ["Ga", 0.7571, 0.7066, 0.19], ["Nd", 0.4215, 0.2625, 0.3131], ["Ga", 0.9126, 0.3294, 0.4588], ["O", 0.7759, 0.4283, 0.4693], ["O", 0.8178, 0.8315, 0.7741], ["O", 0.9425, 0.9185, 0.2686], ["O", 0.2636, 0.4398, 0.909], ["Ga", 0.1688, 0.1454, 0.4409], ["O", 0.7096, 0.1744, 0.7521], ["O", 0.3195, 0.6687, 0.5326], ["Nd", 0.8519, 0.2269, 0.8804], ["Nd", 0.5128, 0.1233, 0.8283], ["O", 0.2243, 0.2155, 0.0517]]}, "run_times": ["r²SCAN and HSE06 on the channel's crystal in our DFT code (8 atoms): 26 s on 16 vCPUs (Intel Xeon).", "melt, quench and vibrations of the glass with PET-MAD, 6 runs (105 atoms): 993 to 2,172 s each on 4 vCPUs (AMD EPYC, Intel Xeon).", "r²SCAN relaxation of the glass in our DFT code, 6 runs (105 atoms): 308 to 794 s each on 16 vCPUs (AMD EPYC, Intel Xeon).", "levels of the glass in our DFT code, once with HSE06 and twice with dielectric-dependent PBE0, 6 runs (105 atoms): 303 to 572 s each on 16 vCPUs (AMD EPYC, Intel Xeon).", "melt and quench of the insulator on the channel with PET-MAD, 10 runs (219 atoms): 493 to 1,803 s each on 16 vCPUs (AMD EPYC, Intel Xeon).", "r²SCAN relaxation of the stack in our DFT code, 10 runs (219 atoms): 179 to 443 s each on 16 vCPUs (Intel Xeon)."]}